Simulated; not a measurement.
{"formula": "Ra3Si2B6O16", "space_group": "P-1", "property": "relaxed structure and formation energy", "method": {"name": "r²SCAN", "program": "dft", "known_error": "On oxides and halides in our tests, it missed measured formation enthalpies by 0.07 eV per atom and volumes by 1% on average."}, "notes": ["A learned potential took the relaxation's first steps, and DFT finished it. No distortion of lower symmetry was looked for, except any that an order of spins or orbitals brings, so the crystal may be unstable against one.", "The values with spin–orbit coupling rest on a further run, with no atom moved. All the others leave it out.", "The hull is built from a list of measured and predicted phases of these elements, in the same method. Most of those were relaxed by a learned potential and then loosely by DFT, which in a few left the potential's cell as it was.", "A label such as Ra1 counts that element's sites, in the structure's order.", "The formation energy is relative to bcc Ra, diamond Si, α-rhombohedral B and O₂ molecules.", "Our list of phases has no other structure of this formula, so none was compared.", "Nearly all the compounds of Ra from which the hull is built are copies of like elements' compounds, so a missing competing phase is likelier than usual.", "Radium has no stable isotope, so this crystal is radioactive.", "The gap in r²SCAN is typically 20 to 30% too narrow, by our tests."], "values": {"formation_energy_eV_per_atom": -2.93, "energy_above_hull_meV_per_atom": 0, "cohesive_energy_eV_per_atom": 6.5, "band_gap_eV": 5.83, "gap_is_direct": false, "least_direct_gap_eV": 5.89, "density_g_per_cm3": 5.4, "volume_Å3_per_atom": 12.02, "magnetic_order": "none", "formation_energy_with_spin_orbit_eV_per_atom": -2.928, "band_gap_with_spin_orbit_eV": 5.83, "least_direct_gap_with_spin_orbit_eV": 5.88, "dimensions_of_bonding": 3, "is_polar": false, "nearest_neighbours_Å": {"B–O": 1.33, "Si–O": 1.62, "Ra–O": 2.76}, "neighbours": {"Ra1": "12 O at 2.78 to 3.34 Å [2 more O at 3.56 Å]", "Ra2": "12 O at 2.76 to 3.43 Å [1 more O at 3.96 Å]", "Si": "4 O (1 at 1.62, 2 at 1.63 and 1 at 1.64 Å) [SiO₄ tetrahedron, angles 104 to 114°]", "B1 and B3": "4 O at 1.44 to 1.51 Å", "B2": "3 O (1 at 1.33, 1 at 1.40 and 1 at 1.41 Å)", "O1, O3 and O8": "1 B at 1.49 to 1.51 Å, 1 Si at 1.63 to 1.64 Å (B–O–Si 123 to 144°) and 2 Ra at 2.97 to 3.11 Å", "O2": "1 B at 1.33 Å and 3 Ra (1 at 2.76, 1 at 2.78 and 1 at 2.83 Å)", "O4": "1 B at 1.47 Å, 1 Si at 1.62 Å (B–O–Si 132°) and 1 Ra at 2.90 Å", "O5": "2 B at 1.41 and 1.48 Å (123° apart) and 3 Ra (1 at 2.92 and 2 at 3.34 Å)", "O6": "2 B at 1.44 and 1.45 Å (129° apart) and 2 Ra at 2.82 and 3.32 Å", "O7": "2 B at 1.40 and 1.48 Å (127° apart) and 2 Ra at 2.80 and 2.86 Å"}, "shortest_distances_of_other_pairs_Å": {"Ra–B": 3.24, "Ra–Si": 3.68, "Si–Si": 3.7}, "lowest_mixture_of_other_formulas": [{"formula": "RaB2O4", "space_group": "R-3c", "share_of_atoms": 0.518, "formation_energy_eV_per_atom": -2.853, "structure_is_by_analogy": true}, {"formula": "RaSi2B2O8", "space_group": "Pnma", "share_of_atoms": 0.481, "formation_energy_eV_per_atom": -2.974, "structure_is_by_analogy": true}], "energy_above_that_mixture_meV_per_atom": -18}, "structure": {"cell": {"a": 5.068, "b": 7.75, "c": 8.674, "alpha": 77.15, "beta": 77.71, "gamma": 87.37}, "sites": [["Ra", "1a", 0, 0, 0], ["Ra", "2i", 0.1219, 0.5766, 0.7308], ["Si", "2i", 0.2567, 0.1695, 0.5626], ["B", "2i", 0.3196, 0.7712, 0.2924], ["B", "2i", 0.4749, 0.2998, 0.9797], ["B", "2i", 0.4815, 0.0949, 0.2572], ["O", "2i", 0.0347, 0.7382, 0.3887], ["O", "2i", 0.2103, 0.3266, 0.9961], ["O", "2i", 0.2784, 0.9703, 0.6693], ["O", "2i", 0.2929, 0.1808, 0.3703], ["O", "2i", 0.3452, 0.6594, 0.1719], ["O", "2i", 0.367, 0.9538, 0.2085], ["O", "2i", 0.4036, 0.7707, 0.8896], ["O", "2i", 0.4904, 0.2881, 0.596]], "relaxed_in": "r²SCAN", "before_relaxation": {"source": "a guess, made by putting other elements into another crystal's structure, with its cell estimated from like compounds, by learned potentials and a fit to DFT's volumes", "space_group": "P-1", "cell": {"a": 5.096, "b": 7.761, "c": 8.73, "alpha": 77.21, "beta": 77.61, "gamma": 87.5}, "sites": [["Ra", "1a", 0, 0, 0], ["Ra", "2i", 0.1133, 0.573, 0.7341], ["Si", "2i", 0.2521, 0.1643, 0.5643], ["B", "2i", 0.3255, 0.7753, 0.2924], ["B", "2i", 0.4717, 0.3013, 0.9793], ["B", "2i", 0.4829, 0.0987, 0.2569], ["O", "2i", 0.0413, 0.746, 0.3878], ["O", "2i", 0.2058, 0.3273, 0.9967], ["O", "2i", 0.2755, 0.9643, 0.6703], ["O", "2i", 0.2908, 0.1785, 0.372], ["O", "2i", 0.351, 0.6613, 0.1727], ["O", "2i", 0.3735, 0.9571, 0.2072], ["O", "2i", 0.4074, 0.764, 0.8891], ["O", "2i", 0.4843, 0.2831, 0.5983]]}}, "notes_on_the_results": {"notes": ["Through its 12 O, Ra1 shares faces with 2 Ra and 2 B, edges with 4 Ra and 4 B, and corners with 2 Ra, 2 Si and 6 B. Through its 12 O, Ra2 shares faces with 1 Ra and 1 B, edges with 6 Ra, 3 Si and 4 B, and corners with 1 Ra, 1 Si and 4 B. Through its 4 O, Si shares edges with 3 Ra, and corners with 2 Ra and 4 B. Through its 4 O, B1 shares edges with 4 Ra, and corners with 1 Ra, 2 Si and 2 B (B–O–B 123 to 129°). Through its 3 O, B2 shares edges with 2 Ra, and corners with 4 Ra and 2 B (B–O–B 123 to 127°). Through its 4 O, B3 shares faces with 2 Ra, and corners with 2 Ra, 2 Si and 2 B (B–O–B 127 to 129°).", "The relaxed crystal is itself among the listed phases, one built by analogy with a form of Ba₃Si₂B₆O₁₆.", "No moments survive from a start with parallel spins.", "The band gap is indirect, from the zone-boundary point k = (0, 0, 0.5) to Γ. The least direct gap lies at Γ. Here k is in the reciprocal axes of the conventional cell."]}, "run_times": {"relaxation_and_ground_state": ["The learned potential PET-MAD, first guess at the structure, which DFT may not use (27 atoms): 22 s on 4 vCPUs (Intel Xeon).", "r²SCAN single point, 2 runs (27 atoms): 28 s (128 k-points) and 40 s (36 k-points, spin-polarised) on 16 vCPUs (Intel Xeon).", "r²SCAN single point (27 atoms, 24 k-points): 17 s on 4 vCPUs (Intel Xeon).", "r²SCAN relaxation (27 atoms, 36 k-points, 10 steps): 51 s on 16 vCPUs (AMD EPYC).", "r²SCAN single point with band energies, 2 runs (27 atoms, 36 k-points): 9 s (bands at 44 k-points) and 31 s (bands at 116 k-points) on 16 vCPUs.", "r²SCAN+SOC single point with band energies (27 atoms, 24 k-points, bands at 14 k-points): 83 s on 16 vCPUs (Intel Xeon).", "Together these used 67 vCPU-minutes."]}}